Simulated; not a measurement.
{"formula": "Pr2(C2O4)(HPO3)2·4H2O", "space_group": "P-1", "property": "refractive index and optical absorption", "method": {"name": "r²SCAN by independent particles, moved to HSE06's gap, without excitons, local fields, phonons or spin–orbit coupling", "program": "our DFT code"}, "notes": ["Local fields, which are strong in a molecule or a molecular ion, would lower the index most along its bonds, and can halve the birefringence, though they hardly changed a carbonate's. The 4f electrons of Pr are held in the core, so every transition from or to them is missing, and the real crystal can absorb light below these onsets.", "The remaining notes are on the crystal's structure and ground state.", "Pr is calculated as trivalent, with its 4f electrons held in the core, so their moment and levels are left out. Its PAW file is pslibrary's, regenerated with an added f projector that was set by agreement with VASP.", "Pr's filled 4f level can really lie above the anions' bands, and narrow the gap greatly.", "The gap in r²SCAN is usually too narrow, unless a real 4f level lies inside it."], "values": {"refractive_index_at_long_wavelengths": 1.58, "electronic_permittivity": 2.51, "refractive_index_at_589_nm": 1.6, "refractive_index_at_589_nm_by_polarisation": {"at 47° from b": 1.54, "at 43° from b": 1.61, "at 39° from c": 1.65}, "birefringence_at_long_wavelengths": 0.1, "birefringence_at_589_nm": 0.106, "abbe_number": 61, "onset_of_direct_absorption_at_1_per_μm_eV": 6.06, "onset_above_band_gap_eV": 0.45, "onset_of_direct_absorption_at_10_per_μm_eV": 6.5, "direct_absorption_at_589_nm_per_μm": 0, "efficiency_of_an_ideal_solar_cell_0.5_μm_thick_by_direct_absorption_percent": 0.0}, "structure": {"cell": {"a": 6.701, "b": 7.092, "c": 7.646, "alpha": 109.89, "beta": 94.69, "gamma": 90.03}, "sites": [["Pr", "2i", 0.1325, 0.2251, 0.4363], ["H", "2i", 0.1765, 0.5188, 0.8357], ["H", "2i", 0.2885, 0.3344, 0.8706], ["H", "2i", 0.3849, 0.7144, 0.3036], ["H", "2i", 0.4413, 0.8382, 0.0603], ["H", "2i", 0.4709, 0.2383, 0.1308], ["C", "2i", 0.068, 0.9122, 0.0011], ["P", "2i", 0.3271, 0.7475, 0.483], ["O", "2i", 0.0605, 0.7621, 0.8541], ["O", "2i", 0.176, 0.9332, 0.1482], ["O", "2i", 0.1814, 0.5753, 0.4705], ["O", "2i", 0.2017, 0.9378, 0.5386], ["O", "2i", 0.2067, 0.3775, 0.7791], ["O", "2i", 0.4417, 0.2234, 1.0001], ["O", "2i", 0.4837, 0.2369, 0.3894]], "relaxed_in": "r²SCAN", "starting_structure": "a measured one from the Crystallography Open Database"}, "ground_state": {"method": "r²SCAN", "program": "our DFT code", "energy_above_hull_meV_per_atom": 118, "magnetic_order_without_4f_moments": "none"}, "notes_on_the_results": {"notes": ["Every transition is moved up by 1.32 eV, which makes the least direct gap 5.62 eV, as in HSE06. That is also its band gap.", "The transition across r²SCAN's least direct gap, at Γ, is forbidden or nearly so: its Kane energy 2|p|²/m is under 0.01 eV. The first transition at that point whose mean Kane energy is 1 eV or more lies 1.35 eV higher.", "Direct absorption that is under 1 per μm, but can still matter in a thick piece, begins at the least direct gap of 5.62 eV.", "Some polarisation reaches 1 per μm at 5.63 eV, and each has done so by 6.87 eV. But they don't all reach it at once until 8.18 eV.", "Up to 13 eV, the mean ε₂, smoothed, has peaks of 0.83 at 7.1 eV, 2.7 at 9.5 eV and 2.7 at 10.7 eV.", "The onsets share the error of HSE06's gap. In our tests on crystals other than halides to which it gave 4 to 6 eV, HSE06 missed 14 measured band gaps by 0.4 eV on average, nearly always too narrow, and 28 edges of absorption by as much, either way."], "on_the_method": {"known_error": "We have no test with 4f electrons held in the core, and in our tests on 54 other crystals with direct gaps over 1.2 eV, it missed the refractive index measured below the gap by 3% on average."}}, "run_times": {"this_property": ["Our DFT code, HSE06 single point with band energies (30 atoms, 18 k-points, bands at 6 k-points): 2.1 min on 16 vCPUs (AMD EPYC).", "Our DFT code, r²SCAN single point with independent-particle optics, 2 runs (30 atoms, 60 k-points): 20 s (1 k-point for the optics, 58 empty bands) and 3.0 min (89 empty bands) on 16 vCPUs (AMD EPYC).", "Together these used 86 vCPU-minutes."]}}